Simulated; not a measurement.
{"formula": "VWMo", "space_group": "C2/m", "property": "plasma frequency and Fermi velocity", "method": {"name": "r²SCAN", "program": "The DFT code and BoltzTraP2 26.3.1", "known_error": "In our tests on 28 metals, its plasma frequencies missed the measured ones by 13% in the median and were mostly too high, most of all in the magnets Fe and FeSn, at 1.7 and 2.6 times the measured."}, "notes": ["BoltzTraP2 interpolated the bands from 4666 irreducible k-points. The sums over the Fermi surface are at 300 K, without spin–orbit coupling. The plasma frequency is Drude's, unscreened. All electrons are taken to have one mean free path λ, which isn't calculated. Correlations that make electrons heavier are left out."], "caution": "The crystal's structure or ground state is in some doubt; see the notes after the results.", "structure": {"cell": {"a": 9.304, "b": 4.371, "c": 5.358, "beta": 124.87}, "sites": [["V", "4i", 0.1674, 0, 0.2512], ["W", "4i", 0.4994, 0, 0.2472], ["Mo", "4i", 0.1671, 0, 0.7474]], "relaxed_in": "r²SCAN", "starting_structure": "a calculated one from the Alexandria database"}, "values": {"plasma_frequency_eV": 6.62, "rms_fermi_velocity_1e5_m_per_s": 7.02, "resistivity_times_mean_free_path_1e-16_ohm_m2": 8.32, "lowest_plasma_frequency_eV": 6.41, "highest_plasma_frequency_eV": 6.75, "resistivity_times_mean_free_path_along_best_axis_1e-16_ohm_m2": 7.79, "resistivity_times_mean_free_path_along_worst_axis_1e-16_ohm_m2": 8.84}, "ground_state": {"method": "r²SCAN", "program": "dft", "energy_above_hull_meV_per_atom": 5, "magnetic_order": "none"}, "notes_on_the_results": {"notes": ["The plasma frequency is 6.75 eV at 25° from the normal to the ab plane, 6.68 at 5° from [10−1] and 6.41 along b, with a root mean square of 6.62. On their own k-mesh, these sums have 0.51 states per eV and atom at the Fermi level.", "The resistivity times λ is 7.79 × 10⁻¹⁶ Ω m² at 23° from [101], 8.42 at 12° from [10−1] and 8.84 along b, with a harmonic mean of 8.32.", "The remaining notes are on the crystal's structure and ground state.", "Another structure of this formula, one from OQMD in space group I4mm, lies 5 meV per atom below the crystal."]}, "run_times": {"this_property": ["r²SCAN single point with band energies, 9 runs (6 atoms, 588 k-points): from 8 s (bands at 241 k-points) to 15 s (bands at 1,555 k-points) on 16 vCPUs (AMD EPYC), summing to 1.7 min.", "BoltzTraP2, band interpolation and Boltzmann transport, 3 runs (6 atoms, 6 bands): from 16 s (241 irreducible k-points) to 26 s (1,707 irreducible k-points) on 4 vCPUs (AMD EPYC), summing to 58 s.", "BoltzTraP2, band interpolation and Boltzmann transport (6 atoms, 6 bands, 4,666 irreducible k-points): 59 s on 32 vCPUs (AMD EPYC).", "Together these used 62 vCPU-minutes."]}}